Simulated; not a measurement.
{"reaction": "[TiCl(OH)₃(H₂O)₂] + e⁻ ⇌ [TiCl(OH)₃(H₂O)₂]⁻", "what": "Reduction of Ti(IV) with 1 × chloride, at a net charge of 0, to Ti(III), with no proton", "ligand": {"name": "chloride", "as_a_neutral_molecule": "HCl", "SMILES_without_its_movable_protons,_and_with_its_donors_numbered": "[Cl-:1]"}, "about": "An equilibrium in water at 25 °C and infinite dilution, of the sort that decides what wet etches, cleans and polishes dissolve and keep in solution. A complex here has one central atom, and is given in its lowest form found, with whatever number of bound waters that has. Ions and ligands are crossed to fill series, so many of these species would really precipitate, polymerise or react further, or form too slowly to be seen, and none of that is considered.", "series": ["Reduction of M(IV) with 1 × chloride, at a net charge of 0, to M(III), with no proton", "Reduction of Ti(IV) with 1 × L, at a net charge of 0, to Ti(III), with no proton", "Reduction of Ti(IV) with n × chloride, at a net charge of 0, to Ti(III), with no proton", "Reduction of Ti(IV) with 1 × chloride, at a net charge of q, to Ti(III), with no proton"], "method": {"solvent": "There are two models of the water, both inside a continuum. The fuller one gives each solute 12 explicit outer waters, beyond any that are bound to its centre. The other has no outer waters. The continuum has no hydrogen bonds, and hydrates small or highly charged ions too weakly, so without outer waters a reaction that neutralises charge is often too favourable by many powers of ten.", "structures": "The learned potential OrbMol-v2, with a cheap continuum and corrections from DFT, searched the number of bound waters, the donors, the protons' places, the shape and the conformation. The lowest forms were then relaxed in B3LYP-D4 by PySCF, in C-PCM water with SMD's radii, with def2-SVP on H to F, def2-TZVP on heavier atoms (less the main groups' f functions), and diffuse functions on N, chalcogens and halogens. They were ranked by their free energy in ωB97M-V, the main method, less 8 kJ/mol for each bound water, which is our estimate of its gain from outer waters. The lowest was given outer waters, as were any close second and any likely form with one or two more bound waters, which may last only among outer ones. The lowest of those was then taken, by that method and the potential's vibrations, or by DFT's own where those were in doubt. It's used in every method. The model with no outer waters uses the form from which that cluster was begun, which needn't be its own lowest. Except under its clusters, a species is described below as it is with no outer waters.", "outer_waters": "The learned potential searched about 250 arrangements of the outer waters on that form, and B3LYP-D4 relaxed the whole of the likeliest cluster in which the solute keeps its protons and ligands. Its vibrations are from one-sided differences of DFT's forces, less the potential's estimate of their anharmonic error. A solute X has the chemical potential of X(H₂O)₁₂, less that of (H₂O)₁₂ at a twelfth of the liquid's concentration. One minimum so stands for the liquid's many arrangements. Bound waters may come off as it relaxes, which leaves more than 12 outer ones, and those further ones are subtracted at water's own chemical potential. The solute's conformation isn't searched again among the waters, so it may keep an inner hydrogen bond that they would really open. A free ligand, or an ion with only water's ligands, usually has the mean of two or three independent searches. Any CCSD(T) value with outer waters is ωB97M-V's, plus what CCSD(T) changes in the reaction without them, in which each proton is for this counted as H₃O⁺ less H₂O. There is none if a species has another form among the waters.", "free_energies": "All methods share the terms for nuclear motion: a rigid rotor with B3LYP-D4's unscaled harmonic vibrations, from differences of its forces, with Grimme's free-rotor entropy for modes under about 100 cm⁻¹. Small imaginary wavenumbers, which waters' nearly free turns often give, count as real. The terms include the spin's multiplicity and the symmetry number, which for a complex and its clusters is that of its donors on the nearest ideal polyhedron, halved if it's chiral and its ligand isn't. A linear complex has the whole molecule's, if that is larger. Other forms, conformers and orbital degeneracy aren't counted. Solutes are at 1 mol/L, and water is the pure liquid.", "stand_ins": "So it searched again, with a closed-shell element standing in for the centre, for the outer waters of [TiCl(OH)₃(H₂O)₂], and for the forms and outer waters of [TiCl(OH)₃(H₂O)₂]⁻. DFT relaxed both results with the real element, and the second was taken if it was clearly lower or a new form.", "energies": "Final energies are single points by PySCF, in the def2-TZVPD basis with density fitting, in SMD's continuum of water at 25 °C, with SMD18's radii for Br and I and at least 2 Å for each metal. Elements past Kr have def2's scalar-relativistic core potentials, and there is no other relativity, no spin–orbit coupling and no counterpoise correction. The second continuum is C-PCM, with 1.2 times the van der Waals radii (1.32 Å for H, and at least 2.4 Å for metals) and no surface tensions. The values in a vacuum are on the same structures. There most ions with two or more negative charges don't bind their last electrons, which only the basis holds in. Open shells are unrestricted. Several fillings of the centre's open shell were tried where its levels lie close.", "water": "With outer waters, a water molecule's chemical potential is the step from (H₂O)₁₂ to (H₂O)₁₃, by the means of about 16 searches of each. Without them, it's that of one molecule in the continuum, at 55.34 mol/L.", "protons": "With outer waters, the proton's chemical potential is calculated, as the step from (H₂O)₁₂ to H⁺(H₂O)₁₂. Without them it isn't calculated: its hydration free energy is −1112.5 kJ/mol, which Tissandier and colleagues derived from measurements (as given by Kelly, Cramer and Truhlar, J. Phys. Chem. B 111, 408).", "electrons": "The electron is at the standard hydrogen electrode, with H₂ gas at 1 bar calculated in the same method.", "properties": "Charges, spins and Wiberg's bond orders are of ωB97M-V's orbitals in SMD, in intrinsic atomic orbitals that are built on the free atoms' Hartree–Fock orbitals. The frontier levels are that calculation's too, where the lowest empty one is often a diffuse state, and the dipole is about the centre of mass.", "tests": "Of 464 species that were searched again with twice the starts, 13 came out over 14 kJ/mol lower with outer waters, which is 2.5 powers of ten in a constant, and 13 as much higher. The largest fall was 25 kJ/mol. Of 925 searches of outer waters on ions that had several, 1 ended over 25 kJ/mol above their middle one, or the lower of two. Such a stray is left out, but wouldn't be noticed in a complex with a ligand, which nearly always has only one. In 189 reactions with no outer waters, ωB97M-V/def2-QZVPPD was 2.9 kJ/mol from the main method on average (4.2% of their free energies' mean size). In 189 reactions with no outer waters, ωB97M-V by Psi4 was 0.9 kJ/mol from the main method on average (1.3% of their free energies' mean size).", "runs": "The runs below include those on rival forms, whose warnings needn't apply to the forms that are used."}, "results": [{"model": "with 12 outer waters", "equation": "[TiCl(OH)₃(H₂O)₂] + e⁻ ⇌ [TiCl(OH)₃(H₂O)₂]⁻", "known_error": "Against 76 potentials that were measured, or follow from measured constants, ωB97M-V's values with 12 outer waters were 0.20 V off on average (34% of their mean size), with a mean error of +0.12. The other methods' average misses were: PBE0-D3(BJ) 0.19, r²SCAN-D4 0.31, CCSD(T) 0.08 (on 12). Between like-charged cases that differ only in the ion or the ligand, the 104 changes were off by 35% of their measured mean size, and 96% of the 83 of 0.2 V or more had the right sign. Within one oxidation state, the 46 changes were off by 14% of their measured mean size, and 100% of the 35 of 0.2 V or more had the right sign. The check of ωB97M-V, whose marks were 0.3 V, 50% and 85%, was passed. For the 5 with this case's charges, the mean error was +0.05, with a standard deviation of 0.33. For the 6 with this ligand, the mean error was +0.02, with a standard deviation of 0.19. Too few have this ion to give an error for those.", "scatter": "Independent searches of one solute's outer waters scatter by about 6 kJ/mol, which here is a standard deviation of about 0.08 in the value.", "standard potential against the hydrogen electrode, in V": {"ωB97M-V": -0.27, "PBE0-D3(BJ)": -0.38, "r²SCAN-D4": -0.83}, "agreement": "The 3 methods agree in sign, and span 0.56, or 207% of ωB97M-V's value. They share the structures and the model of the water, whose errors aren't in that spread."}, {"model": "with no outer waters", "equation": "[TiCl(OH)₃(H₂O)₂] + e⁻ ⇌ [TiCl(OH)₃(H₂O)₂]⁻", "known_error": "Against 76 potentials that were measured, or follow from measured constants, ωB97M-V's values with no outer waters were 0.47 V off on average (83% of their mean size), with a mean error of +0.43. The other methods' average misses were: PBE0-D3(BJ) 0.36, r²SCAN-D4 0.27, LC-ωPBE-D3(BJ) 0.44, CCSD(T) 0.29 (on 12). Between like-charged cases that differ only in the ion or the ligand, the 104 changes were off by 29% of their measured mean size, and 99% of the 83 of 0.2 V or more had the right sign. Within one oxidation state, the 46 changes were off by 18% of their measured mean size, and 100% of the 35 of 0.2 V or more had the right sign. The check of ωB97M-V, whose marks were 0.3 V, 50% and 85%, was missed. For the 5 with this case's charges, the mean error was +0.32, with a standard deviation of 0.23. For the 6 with this ligand, the mean error was +0.51, with a standard deviation of 0.38. Too few have this ion to give an error for those.", "standard potential against the hydrogen electrode, in V": {"ωB97M-V": -0.67, "PBE0-D3(BJ)": -0.96, "r²SCAN-D4": -1.38, "LC-ωPBE-D3(BJ)": -0.74}, "agreement": "The 4 methods agree in sign, and span 0.71, or 106% of ωB97M-V's value. They share the structures and the model of the water, whose errors aren't in that spread.", "in_another_continuum": {"ωB97M-V in C-PCM": -0.68}}], "free_energy's_parts_kJ_per_mol, with H₂ as the reductant": {"ωB97M-V energy in a vacuum": 1357.9, "ωB97M-V SMD solvation": -157.8, "the protons' cited hydration": -1112.5, "B3LYP-D4 nuclear motion, with spin and symmetry": -23.2, "total with no outer waters": 64.3, "ωB97M-V change to the model with outer waters": -38.2, "total with 12 outer waters": 26.1}, "species": [{"species": "[TiCl(OH)₃(H₂O)₂]", "spin": "singlet", "coordination_number": 6, "shape": "distorted octahedral", "opposite_each_other": ["Cl and OH", "H₂O and OH", "H₂O and OH"], "bonds_to_the_centre": [{"donor": "Cl", "B3LYP-D4_lengths_Å": [2.447], "ωB97M-V_bond_orders": [0.56]}, {"donor": "OH", "B3LYP-D4_lengths_Å": [1.827, 1.829, 1.84], "ωB97M-V_bond_orders": [1.01, 1.0, 0.95]}, {"donor": "H₂O", "B3LYP-D4_lengths_Å": [2.251, 2.283], "ωB97M-V_bond_orders": [0.25, 0.23]}], "ωB97M-V_charges_e": {"Ti": 1.41, "Cl": -0.61, "OH, on average": -0.36, "H₂O, on average": 0.14}, "most_positive_proton": {"on": "O", "ωB97M-V_charge_e": 0.433, "B3LYP-D4_bond_length_Å": 0.972}, "ωB97M-V_levels_eV": {"highest filled": -10.244, "lowest empty": 0.368}, "ωB97M-V_dipole_D": 12.75, "ωB97M-V_SMD_solvation_energy_kJ_per_mol": -152.0, "B3LYP-D4_zero_point_energy_kJ_per_mol": 230.9, "symmetry_number": 1, "searched": {"relaxations by the learned potential": 264, "constitutions ranked by DFT": 16, "forms that DFT began to relax": 8}, "other_forms": [{"form": "[TiCl(OH)₃(H₂O)]", "spin": "singlet", "shape": "trigonal bipyramidal", "donors": {"Cl": 1, "OH": 3, "H₂O": 1}, "free_energy_above_it_with_no_outer_waters_kJ_per_mol": {"ωB97M-V": 4.9, "PBE0-D3(BJ)": -0.1, "r²SCAN-D4": 4.9, "LC-ωPBE-D3(BJ)": 0.9}}, {"form": "[TiCl(OH)₃]", "spin": "singlet", "shape": "tetrahedral", "donors": {"Cl": 1, "OH": 3}, "free_energy_above_it_with_no_outer_waters_kJ_per_mol": {"ωB97M-V": 0.6, "PBE0-D3(BJ)": -8.8, "r²SCAN-D4": 2.7, "LC-ωPBE-D3(BJ)": -8.2}}], "B3LYP-D4_harmonic_wavenumbers_cm⁻¹": "91 108 119 125 151 159 172 179 197 203 212 228 242 260 269 280 306 390 457 500 533 545 569 589 666 682 734 1560 1589 3734 3747 3781 3786 3795 3811 3826", "B3LYP-D4_atoms_Å": "Ti 0.000 0.000 0.000; Cl -0.535 1.446 -1.900; O -1.727 -0.489 0.352; O 2.053 0.352 -0.854; O 0.878 -1.308 0.951; O -0.036 -1.558 -1.668; O 0.172 1.406 1.153; H 0.659 -2.234 -1.603; H 0.742 1.361 1.938; H 2.036 0.858 -1.684; H 0.012 -1.212 -2.574; H 1.840 -1.416 1.005; H -2.158 -1.209 -0.137; H 2.585 -0.440 -1.038", "its_clusters_with_outer_waters": [{"hydrogen_bonds_given_to_the_outer_waters": 6, "hydrogen_bonds_taken_from_them": 4, "ωB97M-V_charge_on_them_e": 0.25, "B3LYP-D4_bonds_to_the_centre_Å": {"Cl": [2.626], "OH": [1.792, 1.794, 1.861], "H₂O": [2.138, 2.482]}, "ωB97M-V_chemical_potential_less_that_with_no_outer_waters_kJ_per_mol": 4.2}], "the_first_cluster's_B3LYP-D4_atoms_Å": "Ti 0.000 0.000 0.000; Cl -1.009 2.136 -1.147; O -1.560 -0.865 0.177; O 2.002 1.307 -0.669; O 1.230 -1.352 0.351; O 0.167 -0.573 -2.053; O 0.056 0.912 1.544; H 0.893 -1.150 -2.395; H 0.501 1.716 1.929; H 1.689 2.020 -1.248; H -0.217 -0.079 -2.822; H 2.154 -1.144 0.639; H -1.981 -1.454 -0.524; H 2.636 0.765 -1.207; O 3.580 1.926 1.479; H 3.048 1.824 0.651; H 4.342 2.471 1.232; O 1.357 -3.724 -0.817; H 1.909 -4.316 -0.286; H 1.286 -2.866 -0.303; O 0.294 4.601 0.430; H -0.097 3.874 -0.101; H 0.976 4.985 -0.143; O 2.160 -2.214 -2.895; H 2.126 -2.609 -3.779; H 1.981 -2.940 -2.246; O 3.889 -0.863 0.911; H 4.039 -0.736 -0.051; H 3.902 0.050 1.267; O -1.047 -4.612 -1.782; H -0.170 -4.324 -1.429; H -0.873 -4.889 -2.693; O -0.930 0.867 -4.050; H -0.184 1.135 -4.643; H -1.070 1.604 -3.426; O 3.803 -0.329 -1.845; H 3.318 -1.039 -2.333; H 4.507 -0.021 -2.435; O 1.278 3.090 2.533; H 0.998 3.711 1.820; H 2.186 2.810 2.279; O -2.708 -2.417 -1.628; H -2.120 -3.204 -1.737; H -2.729 -1.976 -2.510; O 1.219 1.436 -5.635; H 1.131 2.205 -6.220; H 1.995 1.634 -5.087; O -2.858 -1.125 -4.081; H -2.172 -0.424 -4.152; H -2.685 -1.722 -4.825"}, {"species": "[TiCl(OH)₃(H₂O)₂]⁻", "spin": "doublet", "spins_tried": ["doublet"], "ωB97M-V_⟨S²⟩": 0.752, "coordination_number": 6, "shape": "distorted octahedral", "opposite_each_other": ["Cl and H₂O", "H₂O and OH"], "bonds_to_the_centre": [{"donor": "Cl", "B3LYP-D4_lengths_Å": [2.474], "ωB97M-V_bond_orders": [0.51]}, {"donor": "OH", "B3LYP-D4_lengths_Å": [1.914, 1.953, 1.99], "ωB97M-V_bond_orders": [0.77, 0.7, 0.57]}, {"donor": "H₂O", "B3LYP-D4_lengths_Å": [2.265, 2.593], "ωB97M-V_bond_orders": [0.23, 0.12]}], "ωB97M-V_charges_e": {"Ti": 1.26, "Cl": -0.68, "OH, on average": -0.57, "H₂O, on average": 0.06}, "ωB97M-V_spin_on_the_centre": 0.98, "most_positive_proton": {"on": "O", "ωB97M-V_charge_e": 0.428, "B3LYP-D4_bond_length_Å": 0.971}, "ωB97M-V_levels_eV": {"highest filled": -7.22, "lowest empty": 0.662}, "ωB97M-V_dipole_D": 6.07, "ωB97M-V_SMD_solvation_energy_kJ_per_mol": -309.8, "B3LYP-D4_zero_point_energy_kJ_per_mol": 227.2, "symmetry_number": 1, "searched": {"relaxations by the learned potential": 264, "constitutions ranked by DFT": 9, "forms that DFT began to relax": 12}, "other_forms": [{"form": "[TiCl(OH)₃(H₂O)]⁻", "spin": "doublet", "shape": "trigonal bipyramidal", "donors": {"Cl": 1, "OH": 3, "H₂O": 1}, "free_energy_above_it_with_no_outer_waters_kJ_per_mol": {"ωB97M-V": -13.2, "PBE0-D3(BJ)": -14.6, "r²SCAN-D4": -8.7, "LC-ωPBE-D3(BJ)": -16.3}}, {"form": "[TiCl(OH)₃]⁻", "spin": "doublet", "shape": "tetrahedral", "donors": {"Cl": 1, "OH": 3}, "free_energy_above_it_with_no_outer_waters_kJ_per_mol": {"ωB97M-V": -0.3, "PBE0-D3(BJ)": -9.1, "r²SCAN-D4": 1.8, "LC-ωPBE-D3(BJ)": -8.8}}], "B3LYP-D4_harmonic_wavenumbers_cm⁻¹": "54 70 86 111 123 135 156 170 175 178 233 237 253 269 282 361 366 406 427 438 485 526 534 550 587 659 727 1571 1578 3424 3751 3783 3807 3811 3829 3830", "B3LYP-D4_atoms_Å": "Ti 0.000 0.000 0.000; Cl 1.945 -1.501 -0.294; O 1.046 1.621 -0.489; O -0.957 -0.994 1.326; O -0.831 -0.549 -1.679; O 1.074 1.090 2.093; O -1.622 1.568 0.204; H -2.520 1.241 0.032; H 1.846 1.452 -1.008; H -0.352 -1.248 -2.149; H -0.905 -0.783 2.268; H 1.382 1.580 1.293; H -1.500 2.313 -0.405; H 1.836 0.561 2.375", "forms_compared_with_outer_waters": {"about": "Each is from its own search, and as DFT left it. Their free energies are by ωB97M-V and the learned potential's vibrations, and are unsure by about 10 kJ/mol. ", "forms": [{"form": "[TiCl(OH)₃(H₂O)₂]⁻", "spin": "doublet", "shape": "octahedral", "donors": {"Cl": 1, "OH": 3, "H₂O": 2}, "free_energy_kJ_per_mol": 0}, {"form": "[TiCl(OH)₃(H₂O)]⁻", "spin": "doublet", "shape": "trigonal bipyramidal", "donors": {"Cl": 1, "OH": 3, "H₂O": 1}, "free_energy_kJ_per_mol": 16}]}, "its_clusters_with_outer_waters": [{"hydrogen_bonds_given_to_the_outer_waters": 5, "hydrogen_bonds_taken_from_them": 8, "ωB97M-V_charge_on_them_e": -0.26, "B3LYP-D4_bonds_to_the_centre_Å": {"Cl": [2.698], "OH": [1.928, 1.977, 1.992], "H₂O": [2.179, 2.403]}, "ωB97M-V_chemical_potential_less_that_with_no_outer_waters_kJ_per_mol": -41.1}], "the_first_cluster's_B3LYP-D4_atoms_Å": "Ti 0.000 0.000 0.000; Cl 1.444 -2.256 0.329; O 1.413 0.669 -1.234; O -1.085 -0.425 1.537; O -1.088 -0.880 -1.397; O 1.296 1.247 1.593; O -1.117 1.858 -0.218; H -2.092 1.827 -0.403; H 2.115 1.215 -0.850; H -0.879 -1.815 -1.582; H -0.904 -0.047 2.409; H 1.482 2.134 1.198; H -0.744 2.575 -0.786; H 2.174 0.809 1.677; O -1.129 -0.185 -3.985; H -1.134 -0.362 -3.000; H -0.495 -0.859 -4.314; O 0.753 1.861 -3.538; H 1.057 1.397 -2.709; H 0.025 1.277 -3.846; O 0.045 3.760 -1.781; H 0.248 3.180 -2.564; H -0.450 4.523 -2.113; O -0.214 -3.595 -2.126; H 0.446 -3.392 -1.435; H 0.161 -3.208 -2.948; O -3.770 -0.825 -4.347; H -4.214 -0.067 -4.758; H -2.810 -0.578 -4.323; O -3.728 -0.778 -1.534; H -2.727 -0.834 -1.479; H -3.915 -0.823 -2.498; O 3.586 -0.333 1.645; H 4.231 -0.046 0.981; H 3.062 -1.032 1.195; O 0.820 -2.169 -4.321; H 1.236 -2.566 -5.101; H 1.565 -1.813 -3.764; O 1.824 3.656 0.361; H 1.212 3.773 -0.401; H 1.698 4.444 0.911; O 2.681 -1.249 -2.584; H 2.216 -0.498 -2.114; H 2.677 -1.945 -1.904; O -3.780 1.767 -0.665; H -4.026 2.354 -1.396; H -3.857 0.844 -1.034; O -3.655 -1.320 1.322; H -2.723 -0.992 1.407; H -3.857 -1.218 0.375"}], "run_times": ["a search by a learned potential (OrbMol-v2, with a cheap continuum), with single points by B3LYP-D4 in C-PCM water in PySCF, 2 runs (3 to 17 atoms): 18 to 122 s each on 8 vCPUs (AMD EPYC).", "relaxation of the likeliest forms by B3LYP-D4 in C-PCM water, in PySCF, 4 runs (14 atoms): 171 to 743 s each on 8 vCPUs (AMD EPYC, Intel Xeon).", "a search by a learned potential (OrbMol-v2, with a cheap continuum), with single points and forces by B3LYP-D4 in C-PCM water in PySCF, 2 runs (14 to 17 atoms): 170 to 213 s each on 8 vCPUs (AMD EPYC, Intel Xeon).", "relaxation of the likeliest forms by B3LYP-D4 in C-PCM water, in PySCF (3 atoms): 17 s on 4 vCPUs (AMD EPYC).", "vibrations by B3LYP-D4 in C-PCM water, in PySCF, 5 runs (2 to 11 atoms): 5 to 223 s each on 4 vCPUs (AMD EPYC).", "def2-TZVPD single points in PySCF, in four functionals in SMD water, and in ωB97M-V also in C-PCM and a vacuum, 14 runs (2 to 14 atoms): 5 to 436 s each on 4 vCPUs (AMD EPYC, Intel Xeon).", "vibrations by B3LYP-D4 in C-PCM water, in PySCF, 3 runs (11 to 14 atoms): 133 to 314 s each on 16 vCPUs (AMD EPYC, Intel Xeon).", "a search for forms with more bound waters by a learned potential (OrbMol-v2, with a cheap continuum), with single points by B3LYP-D4 in C-PCM water in PySCF (17 atoms): 42 s on 8 vCPUs (Intel Xeon).", "a search of outer waters by a learned potential (OrbMol-v2, with a cheap continuum), 3 runs (47 to 50 atoms): 437 to 958 s each on 32 vCPUs (AMD EPYC, Intel Xeon).", "relaxation with outer waters by B3LYP-D4 in C-PCM water, in PySCF, 6 runs (47 to 50 atoms): 661 to 2,046 s each on 16 vCPUs (AMD EPYC, Intel Xeon).", "a search of outer waters by a learned potential (OrbMol-v2, with a cheap continuum), with a closed-shell stand-in for the centre, 3 runs (47 to 50 atoms): 784 to 1,886 s each on 32 vCPUs (AMD EPYC, Intel Xeon).", "vibrations with outer waters by B3LYP-D4 in C-PCM water, in PySCF, 5 runs (50 atoms): 1,343 to 2,005 s each on 32 vCPUs (AMD EPYC, Intel Xeon).", "def2-TZVPD single points in PySCF, in three functionals in SMD water, 3 runs (47 to 50 atoms): 1,194 to 1,380 s each on 16 vCPUs (AMD EPYC).", "a search by a learned potential (OrbMol-v2, with a cheap continuum and a closed-shell stand-in for the centre), with single points and forces by B3LYP-D4 in C-PCM water in PySCF (14 atoms): 203 s on 8 vCPUs (AMD EPYC).", "relaxation by B3LYP-D4 in C-PCM water, in PySCF (2 atoms): 17 s on 4 vCPUs (AMD EPYC)."]}